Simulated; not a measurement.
{"formula": "RbSr(BH4)3", "space_group": "Pna2_1", "property": "lattice thermal conductivity", "of": {"temperature_K": 300}, "method": {"name": "the phonons' Boltzmann equation by relaxation times, with three-phonon and isotope scattering, and wave-like tunnelling between branches, on forces from r²SCAN", "program": "The DFT code and phono3py 4.13, with our own scripts for the force constants", "known_error": "In our tests near 300 K, some in PBEsol, crystals that were too anharmonic for this method or had imaginary modes came out at 0.3 to 4 times the measured value."}, "notes": ["The crystal is taken as perfectly ordered, and any mixing of its elements on one kind of site, as in a solid solution, would usually lower the conductivity, and greatly if their masses differ widely.", "Hydrogen's zero-point motion is large, and its effect on the force constants is left out.", "Wavevectors q are in the reciprocal axes of the conventional cell.", "The remaining notes are on the crystal's structure and ground state.", "The gap in r²SCAN is typically 20 to 30% too narrow, by our tests."], "caution": "Some of these results are doubtful; see the notes after them.", "structure": {"cell": {"a": 8.123, "b": 8.008, "c": 11.738}, "sites": [["Rb", "4a", 0.027, -0.0032, -0.052], ["Sr", "4a", 0.022, 0.4949, 0.2047], ["B", "4a", 0.0325, 0.5661, 0.4587], ["B", "4a", 0.1644, 0.1765, 0.6714], ["B", "4a", 0.3083, 0.6892, 0.7482], ["H", "4a", 0.062, 0.3468, 1.0139], ["H", "4a", 0.0211, 0.1989, 0.6452], ["H", "4a", 0.1359, 0.5023, 0.5204], ["H", "4a", 0.1035, 0.654, 0.3892], ["H", "4a", -0.0467, 0.4549, 0.4141], ["H", "4a", 0.0478, 0.1782, 0.2191], ["H", "4a", 0.2949, 0.791, 0.8256], ["H", "4a", 0.226, 0.7346, 0.6668], ["H", "4a", 0.2193, 0.2935, 0.726], ["H", "4a", 0.2524, 0.6582, 0.0852], ["H", "4a", 0.1702, 0.0503, 0.7293], ["H", "4a", 0.2336, 0.053, 0.2827]], "relaxed_in": "r²SCAN", "starting_structure": "a calculated one from the Materials Project"}, "values": {"conductivity_W_per_m_K": null}, "ground_state": {"method": "r²SCAN", "program": "dft", "energy_above_hull_meV_per_atom": 0, "magnetic_order": "none"}, "notes_on_the_results": {"notes": ["The conductivity isn't settled, since the fitted force constants give imaginary phonons, among them one of 23i cm⁻¹ at q = (1/2, 1/2, 0) (in the Brillouin zone of Pna2_1), with 55% of its kinetic energy on Rb, 18% on H, 14% on B and 14% on Sr, so the crystal may be unstable at 0 K in this method, though the error from the fit or the k-points can be as large in a soft mode.", "With the imaginary modes simply left out, phono3py gives 1.3 W/(m K) at 300 K, as a mean over directions, with principal values from 1.2 to 1.4. That is by relaxation times and tunnelling, and without four-phonon scattering. It may be far off, and counts as no value. In our test in DFT, five real crystals with modes of up to 110i cm⁻¹ came out at 0.3 to 1.9 times their measured conductivities.", "Its harmonic spectrum, by frozen waves, leaves it unsettled whether any mode is imaginary. The lowest came out at 28i cm⁻¹ at q = (1/2, 1/2, 0).", "The remaining notes are on the crystal's structure and ground state.", "The crystal's relaxation moved far from the starting structure."]}, "run_times": {"this_property": ["Drawing of randomly displaced supercells: 20 s on 4 vCPUs (AMD EPYC).", "r²SCAN single point, 74 runs: from 11 s (204 atoms, 4 k-points) to 2.1 min (340 atoms, 2×2×2 k-mesh) on 16 vCPUs, summing to 44 min.", "r²SCAN DFPT permittivity and Born charges with their ground state (68 atoms, 18 k-points, further k-points of its own for the field's response): 20 s on 16 vCPUs (AMD EPYC).", "phono3py, harmonic phonons, after a fit of force constants to given forces (68 atoms, 75 q-points): 25 min on 32 vCPUs (AMD EPYC).", "phono3py, phonon Boltzmann transport by relaxation times with three-phonon scattering, after a fit of force constants to given forces (68 atoms, 75 q-points): 43 min on 32 vCPUs (AMD EPYC).", "Together these used 48 vCPU-hours."]}}